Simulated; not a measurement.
{"formula": "Ni4Be3Si", "space_group": "R-3m", "property": "plasma frequency and Fermi velocity", "method": {"name": "r²SCAN", "program": "The DFT code and BoltzTraP2 26.3.1", "known_error": "In our tests on 28 metals, its plasma frequencies missed the measured ones by 13% in the median and were mostly too high, most of all in the magnets Fe and FeSn, at 1.7 and 2.6 times the measured."}, "notes": ["BoltzTraP2 interpolated the bands from 1943 irreducible k-points. The sums over the Fermi surface are at 300 K, without spin–orbit coupling. The plasma frequency is Drude's, unscreened. All electrons are taken to have one mean free path λ, which isn't calculated. Correlations that make electrons heavier are left out."], "structure": {"cell": {"a": 3.744, "c": 18.34}, "sites": [["Ni", "6c", 0, 0, 0.1228], ["Ni", "6c", 0, 0, 0.3738], ["Be", "3a", 0, 0, 0], ["Be", "6c", 0, 0, 0.2516], ["Si", "3b", 0, 0, 0.5]], "relaxed_in": "r²SCAN", "starting_structure": "a calculated one from the Alexandria database"}, "values": {"plasma_frequency_eV": 5.86, "rms_fermi_velocity_1e5_m_per_s": 4.85, "resistivity_times_mean_free_path_1e-16_ohm_m2": 7.52, "lowest_plasma_frequency_eV": 5.36, "highest_plasma_frequency_eV": 6.1, "resistivity_times_mean_free_path_along_best_axis_1e-16_ohm_m2": 7.13, "resistivity_times_mean_free_path_along_worst_axis_1e-16_ohm_m2": 8.43}, "ground_state": {"method": "r²SCAN", "program": "dft", "energy_above_hull_meV_per_atom": 8, "magnetic_order": "none"}, "notes_on_the_results": {"notes": ["The plasma frequency is 6.10 eV in the ab plane and 5.36 along c, with a root mean square of 5.86. On their own k-mesh, these sums have 0.52 states per eV and atom at the Fermi level.", "The resistivity times λ is 7.13 × 10⁻¹⁶ Ω m² in the ab plane and 8.43 along c, with a harmonic mean of 7.52."]}, "run_times": {"this_property": ["r²SCAN single point with band energies, 8 runs (8 atoms, 784 k-points): from 7 s (bands at 132 k-points) to 43 s (bands at 971 k-points) on 4 vCPUs, summing to 2.5 min.", "BoltzTraP2, band interpolation and Boltzmann transport, 4 runs (8 atoms): from 11 s (5 bands, 132 irreducible k-points) to 45 s (6 bands, 1,943 irreducible k-points) on 4 vCPUs (AMD EPYC), summing to 92 s.", "Together these used 16 vCPU-minutes."]}}